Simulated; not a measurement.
{"formula": "Rh3ZnIn3", "space_group": "R-3m", "property": "surface energy and work function", "of": {"face": "(0 1 -1 2)", "terminations": ["RhZnIn, with Rh2In2 at 1.29 Å beneath it as cut", "Rh2In2, with RhZnIn at 1.29 Å beneath it as cut"]}, "method": {"name": "r²SCAN on a slab", "program": "dft", "known_error": "In our r²SCAN tests, work functions were 0.2 eV too low on average and up to 0.7 (37 faces of 16 crystals), and five elements' mean surface energies within 21% of measurement; compounds' are untested."}, "notes": ["The surface stress is rough: in our test on one face of a metal, it went from 0.8 to 1.9 N/m with the mesh and the thickness.", "The slab's two sides differ, so its energy and stress are their means, and any pair of numbers is in the order of the terminations.", "The slab is bare and stoichiometric. A learned potential (PET-OMat) chose its cut and starting positions, from which r²SCAN relaxed it, with its middle held. A reconstruction may have been missed, and no other thickness was tried."], "caution": "Some of these results are doubtful; see the notes after them.", "structure": {"cell": {"a": 8.815, "c": 5.479}, "sites": [["Rh", "9d", 0.5, 0, 0.5], ["Zn", "3a", 0, 0, 0], ["In", "9e", 0.5, 0, 0]], "relaxed_in": "r²SCAN", "starting_structure": "a calculated one from the Alexandria database", "slab": {"atoms": 28, "thickness_A": 10.3, "surface_cell": {"a": 5.41, "b": 8.81, "gamma": 90.0}}}, "values": {"mean_surface_energy_J_per_m2": 1.32, "work_function_eV": [4.2, 4.41], "mean_tensile_surface_stress_averaged_over_directions_N_per_m": 2.0, "outer_atoms_move_out_from_slab_middle_A": [{"Rh": -0.2, "Zn": -0.3, "In": 0.07}, {"Rh": -0.2, "In": 0.16}]}, "ground_state": {"method": "r²SCAN", "program": "dft", "energy_above_hull_meV_per_atom": 38, "magnetic_order": "ferromagnetic"}, "notes_on_the_results": {"notes": ["The slab loses the crystal's weak moments, of up to 0.16 μB, so its energy is counted from the crystal without them. A run can lose moments even where they would lower its energy, so a slab with moments may be lower.", "The cut breaks 21.0 Rh–In (2.70 to 2.74 Å), 8.4 In–In (3.13 Å), 8.4 Rh–Rh (3.13 Å), 8.4 Zn–In (3.13 Å) and 4.2 Rh–Zn (2.70 Å) bonds per nm², for the two new faces together.", "Another cut of this face gives 1.3 J/m².", "Another cut of this face gives 1.32 J/m².", "The remaining notes are on the crystal's structure and ground state.", "DFT often gives a metal weak moments that the real one lacks, so this one's may not be real."]}, "run_times": {"this_property": ["The learned potential PET-OMat, first guess at the structure, which DFT may not use (7 atoms): 15 s on 4 vCPUs (AMD EPYC).", "The learned potential PET-OMat, screening and relaxations of candidate slabs, 3 runs (at most 96 atoms): from 40 s (1 face) to 2.7 min (12 faces) on 16 vCPUs (AMD EPYC), summing to 4.1 min.", "r²SCAN relaxation in a fixed cell, 10 runs (spin-polarised, cell with vacuum): from 47 s (21 atoms, 49 k-points, 5 steps) to 3.8 min (56 atoms, 21 k-points, 4 steps) on 16 vCPUs, summing to 18 min.", "r²SCAN single point, 10 runs: from 20 s (7 atoms, 1,500 k-points, spin-polarised) to 4.8 min (56 atoms, 40 k-points, cell with vacuum) on 16 vCPUs, summing to 17 min.", "r²SCAN single point, 3 runs (7 atoms): from 77 s (1,500 k-points) to 2.7 min (1,820 k-points) on 4 vCPUs (Intel Xeon), summing to 6.2 min.", "Together these used 11 vCPU-hours.", "These runs were for 5 cuts of its faces together."]}}